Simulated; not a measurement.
{"formula": "YIr2B2", "space_group": "Fddd", "property": "relaxed structure and formation energy", "method": {"name": "r²SCAN", "program": "our DFT code", "known_error": "On alloys and other crystals with few anions or none in our tests, it missed measured formation enthalpies by 0.05 eV per atom and volumes by 1.5% on average."}, "notes": ["A learned potential took the relaxation's first steps, and DFT finished it. No distortion of lower symmetry was looked for, except any that an order of spins or orbitals brings, so the crystal may be unstable against one.", "The values with spin–orbit coupling rest on a further run, with no atom moved. All the others leave it out. In our tests on six compounds, our DFT code and VASP differed by 0.01 eV per atom on average in the coupling's effect on the formation energy.", "The hull is built from a list of measured and predicted phases of these elements, in the same method. Most of those were relaxed by a learned potential and then loosely by DFT, which in a few left the potential's cell as it was.", "In our tests the cohesive energies of 22 transition metals missed by 0.4 eV per atom on average, and a compound carries its elements' errors in proportion.", "The states at the Fermi level are averaged over about 0.1 eV.", "The formation energy is relative to hcp Y (ferromagnetic in r²SCAN, unlike the real metal; the moments lower it by about 40 meV per atom), fcc Ir and α-rhombohedral B."], "values": {"formation_energy_eV_per_atom": -0.84, "energy_above_hull_meV_per_atom": 0, "cohesive_energy_eV_per_atom": 6.99, "band_gap_eV": 0.0, "states_at_fermi_level_per_eV_per_atom": 0.42, "unenhanced_sommerfeld_coefficient_mJ_per_K2_per_mol_of_atoms": 1.0, "density_g_per_cm3": 11.29, "volume_Å3_per_atom": 14.56, "magnetic_order": "none", "formation_energy_with_spin_orbit_eV_per_atom": -0.83, "band_gap_with_spin_orbit_eV": 0.0, "states_at_fermi_level_with_spin_orbit_per_eV_per_atom": 0.42, "dimensions_of_bonding": 3, "is_polar": false, "nearest_neighbours_Å": {"Ir–B": 2.07, "Y–B": 2.97}, "neighbours": {"Y": "10 B (2 at 2.97, 4 at 3.14 and 4 at 3.34 Å) and 8 Ir (4 at 3.04 and 4 at 3.20 Å)", "Ir": "4 B (2 at 2.07 and 2 at 2.17 Å), 3 Ir (2 at 2.74 and 1 at 2.76 Å) and 4 Y (2 at 3.04 and 2 at 3.20 Å)", "B": "4 Ir (2 at 2.07 and 2 at 2.17 Å) and 5 Y (1 at 2.97, 2 at 3.14 and 2 at 3.34 Å)"}, "shortest_distances_of_other_pairs_Å": {"Y–Y": 3.85}, "lowest_mixture_of_other_formulas": [{"formula": "Y2Ir5B4", "space_group": "Fmmm", "share_of_atoms": 0.841, "formation_energy_eV_per_atom": -0.825, "structure_is_from": "OQMD"}, {"formula": "YB4", "space_group": "P4/mbm", "share_of_atoms": 0.118, "formation_energy_eV_per_atom": -0.66, "structure_is_from": "the Materials Project"}, {"formula": "Y4Ir3", "space_group": "R-3m", "share_of_atoms": 0.041, "formation_energy_eV_per_atom": -0.859, "structure_is_from": "Alexandria"}], "energy_above_that_mixture_meV_per_atom": -33}, "measured": ["Measured at an unlisted temperature: a = 5.751 Å, b = 9.247 Å and c = 10.832 Å (Jung, Journal of the Less Common Metals, 1991; COD 1510721). The relaxed volume is 1.1% larger. In the measured cell, the relaxed fractional coordinates put every atom within 0.02 Å of its measured place.", "Measured: volume 14.40 Å³/atom (diffraction)."], "structure": {"origin_choice": 2, "cell": {"a": 5.776, "b": 9.294, "c": 10.849}, "sites": [["Y", "8a", 0.125, 0.125, 0.125], ["Ir", "16g", 0.125, 0.125, 0.4977], ["B", "16f", 0.125, 0.4447, 0.125]], "relaxed_in": "r²SCAN", "before_relaxation": {"source": "a measured one from the Crystallography Open Database", "space_group": "Fddd", "origin_choice": 2, "cell": {"a": 5.751, "b": 9.247, "c": 10.832}, "sites": [["Y", "8a", 0.125, 0.125, 0.125], ["Ir", "16g", 0.125, 0.125, 0.4976], ["B", "16f", 0.125, 0.446, 0.125]]}}, "notes_on_the_results": {"notes": ["Learned potentials relaxed some other structures of this formula and put them higher, and DFT didn't calculate them. The nearest is in space group I4/mmm, and is estimated to lie about 80 meV per atom higher.", "The relaxed crystal is itself among the listed phases, one from the Materials Project, and the Materials Project or the COD lists a sample in its space group.", "No lower state came from starting with parallel or opposed spins."]}, "run_times": {"relaxation_and_ground_state": ["Our DFT code, r²SCAN single point, 8 runs (10 atoms): from 4 s (256 k-points, light settings) to 34 s (240 k-points, spin-polarised, light settings) on 4 vCPUs (AMD EPYC), summing to 2.0 min.", "Our DFT code, r²SCAN single point, 4 runs (20 atoms, spin-polarised, light settings): from 10 s (120 k-points) to 84 s (128 k-points) on 16 vCPUs, summing to 3.0 min.", "Our DFT code, r²SCAN relaxation (10 atoms, 256 k-points, 8 steps): 14 s on 16 vCPUs (AMD EPYC).", "Our DFT code, r²SCAN single point with band energies (10 atoms, 7×7×7 k-mesh, bands at 258 k-points): 6 s on 16 vCPUs (AMD EPYC).", "Our DFT code, r²SCAN single point with density of states (10 atoms, 135 k-points, 1,080-point k-mesh for the density of states): 4 s on 16 vCPUs (AMD EPYC).", "Our DFT code, r²SCAN+SOC single point with density of states (10 atoms, 135 k-points, 1,080-point k-mesh for the density of states): 45 s on 16 vCPUs (AMD EPYC).", "Together these used 75 vCPU-minutes."]}}